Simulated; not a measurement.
{"property": "core-level binding energies and their shifts (XPS)", "surface": "amorphous InGaZnO₄ with 6.9 OH per nm²", "species": "What this step leaves on the surface.", "step": "Later ligand exchange, on amorphous InGaZnO₄ with 6.9 OH per nm²: first AlEt₃ monomer binds at O–H and loses Et as C₂H₆; and in this step the grafted group loses Et as C₂H₆ to another O–H", "equation": "O–H* + O–AlEt₂* → (O)₂AlEt* + C₂H₆", "notation": "A star marks what is bound to the surface. The atoms before a grafted atom count the surface's hydrogens that its ligands have taken, and it may be bonded to more. Et is ethyl.", "molecules": ["AlEt₃, triethylaluminium", "C₂H₆, ethane"], "structure_from": "r²SCAN+rVV10 in our DFT code relaxed it, after a search with a learned potential. In that functional the step's energy is -0.54 eV, where a negative one is downhill. That doesn't show that the step occurs, and the product may have lower forms.", "series": ["Core levels after a step on several surfaces: first AlEt₃ monomer binds at X–H and loses Et as C₂H₆; and in this step the grafted group loses Et as C₂H₆ to another X–H, changing the surface", "Core levels after a step on amorphous InGaZnO₄ with 6.9 OH per nm²: first MEt₃ binds at O–H and loses Et as C₂H₆; and in this step the grafted group loses Et as C₂H₆ to another O–H, changing the central atom M", "Core levels after a step on amorphous InGaZnO₄ with 6.9 OH per nm²: first AlL₃ binds at O–H and loses L as HL; and in this step the grafted group loses L as HL to another O–H, changing the ligand L", "Core levels after a step on amorphous InGaZnO₄ with 6.9 OH per nm²: AlEt₃ monomer loses one Et after another, the first as it arrives from the gas, changing the number of ligands already lost"], "slab": "The slab was cut from a glass that the learned potential PET-MAD-S 1.6 quenched from the melt, and that r²SCAN+rVV10 relaxed to zero stress. Its lower part is held, and carries three split water molecules. That potential placed the water, and annealed the slab, and r²SCAN+rVV10 then chose among several forms. Here its cell has 55 O, 12 Zn, 12 In, 12 Ga, 17 H, Al and 2 C in all, on 1.16 nm², which makes 0.86 of the added species per nm². This is one patch of 1.2 nm² of one glass, whose sites differ from each other and from other patches'. The clean face is metastable, as a rearranged form of a slab of 105 atoms lies about 0.4 eV lower in r²SCAN+rVV10.", "definition": "A binding energy is the energy that takes one electron out of that atom's core shell, with the other electrons relaxed and the nuclei held, as in the main line of an X-ray photoelectron spectrum (XPS). It counts from the clean face's vacuum level, with the substrate's own lines held where they are on the clean face, as spectra are aligned in practice. A measured spectrum counts from the sample's Fermi level, and so lies several eV lower, so it's the distances between the lines here, the substrate's included, that compare with one. A shift is this line less the other, so that a positive one is a higher binding energy. Its initial-state part is the change in the depth of the shell's Kohn–Sham level without a hole, and its final-state part is the rest, which is negative where the hole is better screened. Satellites, multiplets and vibrations are left out.", "method": "Plane-wave PAW DFT in VASP 6.6.1, in r²SCAN, HSE06 and PBEsol, all on that one structure, with a cutoff of 450 eV, real-space projectors, Gaussian smearing of 0.05 eV, the Γ point, and the Coulomb kernel cut off across the vacuum. The PAW files are O, Zn, In_d, Ga_d, H, Al_GW and C. Each energy is the difference of two self-consistent total energies, with and without the hole (ΔSCF). The hole is spherical and has no spin, and the rest of the core is frozen. The runs have no spin. The electron leaves the slab. Our own classical correction turns the thin slab, with a hole in every cell, into a thick solid with one hole. It treats the hole as a charge in a layered dielectric (after Komsa and Pasquarello, Phys. Rev. Lett. 110, 095505, 2013), whose permittivity is the slab's own answer to a field in r²SCAN. With a hole the bands' fillings are held, with few or no empty bands, so VASP's warnings of too few bands and of their order are expected. The energy is minimised until a step gains under 3 meV, or for at most 16 steps (twice, if those still gain over 30), in PBEsol from the ground state's orbitals, and then in each other functional from the last one's. That aims at the state which grows out of the ground state, though where the hole pulls an empty level down, electrons can drift into it. Charges are Bader's, from critic2, and count the hole's own. They're only a rough guide to a shift, since a hole makes its atom's basin swell, and the border between two atoms of one element moves easily. So a species' gain of Bader electrons overstates what the hole draws from the slab, most of all where its atom is bonded to the surface. A bond here is a distance within about 0.4 Å of the sum of two covalent radii. For H that is 0.3 Å, so a line's fragment may be named without an H that bridges to the surface.", "scale": "The calculation gives only differences, so each functional is made to match one measured line of each element, which no shift depends on: Al 2p3/2 at 72.7 eV from the Fermi level in aluminium (as given by Preobrajenski et al., 2021), with HSE06 made to match r²SCAN on AlCl3 gas instead; C 1s at 290.84 eV in CH4 gas (as given by Wang and Chong, 2025); O 1s at 539.9 eV in H2O gas (as given by Ozaki et al., 2016); Zn 2p3/2 at 1021.8 eV from the Fermi level in zinc (as given by the X-Ray Data Booklet), with HSE06 made to match r²SCAN on ZnMe2 gas instead; Ga 2p3/2 at 1116.4 eV from the Fermi level in gallium (as given by the X-Ray Data Booklet), with HSE06 made to match r²SCAN on GaMe3 gas instead; In 3d5/2 at 443.9 eV from the Fermi level in indium (as given by the X-Ray Data Booklet), with HSE06 made to match r²SCAN on InMe3 gas instead. ", "known_errors": "Our lab check was on OH, water and small molecules on oxides, half of them on TiO₂. r²SCAN missed 14 measured shifts between two lines of one element in one sample by 0.30 eV on average, or 11% of their mean size (HSE06 by 0.31 eV and PBEsol by 0.29 eV), and by 1.1 at most, and had the right sign in 14 of the 14 of 0.2 eV or more. It missed 4 distances between lines of unlike elements by 0.34 eV on average, or 0.16% (HSE06 by 0.26 eV and PBEsol by 0.53 eV), and by 0.5 at most. That met our own marks. It had no case like this one, with such a species on this sort of substrate, so these values' errors may be larger. The scale of Al, Zn, Ga and In is set in a metallic crystal, and carries over to other materials less well. On such scales r²SCAN's binding energies of gases were off from measurements by -0.1 to +0.1 eV for Sn, -1.2 to -0.3 eV for Ti, -1.1 to -0.3 eV for Cr, +0.3 to +0.4 eV for Fe and +0.2 to +0.9 eV for Co (at most 0.3%), and no other element was tested. A distance between such a line and another element's has that error too, and shifts between like compounds should be surer. On the molecules by which we chose the PAW files, r²SCAN's shifts differed on average from those of all-electron PySCF, whose whole core relaxes, by 0.15 eV for Al (6%; 6 molecules; 0.09 eV in the final-state part alone), 0.05 eV for C (1%; 10 molecules; 0.03 eV in the final-state part alone), 0.03 eV for O (2%; 8 molecules; 0.05 eV in the final-state part alone), 0.14 eV for Zn (6%; 3 molecules; 0.29 eV in the final-state part alone), 0.04 eV for Ga (2%; 4 molecules; 0.29 eV in the final-state part alone) and 0.04 eV for In (2%; 3 molecules; 0.08 eV in the final-state part alone). In tests on a few insulators and semiconductors, a line moved by 0.03 eV on average and 0.16 at most with the holes twice as far apart, at the same coverage (21 holes, in PBEsol); by 0.03 eV on average and 0.10 at most with a thicker slab (9 holes, in PBEsol); by 0.01 eV on average and 0.08 at most with a finer k-mesh (15 holes, in PBEsol); by 0.03 eV on average and 0.13 at most with a cutoff of 600 eV and exact projectors (9 holes, in r²SCAN). Between our thin slabs of one compound, the distance of the substrate's own lines from each other varies by up to about 0.4 eV (0.7 in SrTiO₃). No shift of a surface species from a free molecule was checked against measurements, and such a one also has the error of the face's vacuum level. The lines are for this coverage, and include the field of the species in the other cells. In three PBEsol tests outside metals, a quarter of the coverage moved a line by 0.14 to 0.37 eV, or 14 to 27% of the species' change to the vacuum level. A line also depends on its structure: bonds 0.02 Å shorter moved one molecule's Hf 4f by 0.22 eV.", "doubts_on_the_structure": ["Each line's atom is described by its bonds in the structure that was used."], "substrate": {"about": "Its own lines are of a hole on one atom near the clean slab's middle, which is only 5 Å under its outermost atoms, moved by their initial-state shifts to the mean of that element's atoms there.", "binding_energy_eV": {"In 3d5/2": {"r²SCAN": 448.97, "HSE06": 449.05, "PBEsol": 448.82}, "Ga 2p3/2": {"r²SCAN": 1121.72, "HSE06": 1121.84, "PBEsol": 1121.49}, "Zn 2p3/2": {"r²SCAN": 1025.85, "HSE06": 1025.97, "PBEsol": 1025.75}, "O 1s": {"r²SCAN": 534.55, "HSE06": 534.54, "PBEsol": 534.64}}, "standard_deviation_of_those_atoms'_levels_in_r²SCAN_eV": {"In": 0.35, "Ga": 0.36, "Zn": 0.21, "O": 0.43}, "electronic_permittivity_in_the_slab's_middle_in_r²SCAN": 4.1, "change_of_the_vacuum_level_from_the_clean_face's_in_r²SCAN_eV": 0.18}, "lines": [{"line": "Al 2p3/2", "atom": "Al1", "which_is": "Al in C2H5Al, bonded to C, and to 3 O of the surface", "atoms_like_it_with_itself": 1, "bond_lengths_ang": {"C": [1.97], "surface O": [1.78, 1.84, 1.87]}, "height_over_the_clean_face's_outermost_heavy_atom_ang": -0.4, "binding_energy_eV": {"r²SCAN": 78.0, "HSE06": 77.97, "PBEsol": 77.87}, "shifts": [{"from": "free AlEt3's Al bonded to 3 C", "eV": {"r²SCAN": -0.9, "HSE06": -0.91, "PBEsol": -1.01}, "initial-state_part_in_r²SCAN_eV": 0.05, "final-state_part_in_r²SCAN_eV": -0.95}], "in_r²SCAN": {"bader_charge_without_and_with_the_hole_e": [2.41, 2.69], "species'_gain_of_bader_electrons_with_the_hole": 0.41, "correction_for_the_hole's_images_already_included_eV": 2.8}}, {"line": "C 1s", "atom": "C2", "which_is": "C in C2H5Al, bonded to 2 H, C and Al", "atoms_like_it_with_itself": 1, "bond_lengths_ang": {"H": [1.1, 1.1], "C": [1.54], "Al": [1.97]}, "height_over_the_clean_face's_outermost_heavy_atom_ang": 1.1, "binding_energy_eV": {"r²SCAN": 287.73, "HSE06": 287.79, "PBEsol": 287.86}, "shifts": [{"from": "free AlEt3's C bonded to 2 H, C and Al", "eV": {"r²SCAN": -1.64, "HSE06": -1.6, "PBEsol": -1.62}, "initial-state_part_in_r²SCAN_eV": -0.71, "final-state_part_in_r²SCAN_eV": -0.93}], "in_r²SCAN": {"bader_charge_without_and_with_the_hole_e": [-0.53, -1.28], "species'_gain_of_bader_electrons_with_the_hole": 0.15, "correction_for_the_hole's_images_already_included_eV": 3.04}}, {"line": "C 1s", "atom": "C3", "which_is": "C in C2H5Al, bonded to 3 H and C", "atoms_like_it_with_itself": 1, "bond_lengths_ang": {"H": [1.1, 1.1, 1.1], "C": [1.54]}, "height_over_the_clean_face's_outermost_heavy_atom_ang": 0.9, "binding_energy_eV": {"r²SCAN": 288.97, "HSE06": 289.02, "PBEsol": 288.95}, "shifts": [{"from": "free AlEt3's C bonded to 3 H and C", "eV": {"r²SCAN": -1.38, "HSE06": -1.34, "PBEsol": -1.42}, "initial-state_part_in_r²SCAN_eV": -0.24, "final-state_part_in_r²SCAN_eV": -1.14}], "in_r²SCAN": {"bader_charge_without_and_with_the_hole_e": [0.02, -1.08], "species'_gain_of_bader_electrons_with_the_hole": 0.11, "correction_for_the_hole's_images_already_included_eV": 3.0}}, {"line": "O 1s", "atom": "O4", "which_is": "surface O bonded to H and In, and to Al of the species", "atoms_like_it_with_itself": 1, "bond_lengths_ang": {"H": [0.96], "In": [2.26], "species Al": [1.84]}, "height_over_the_clean_face's_outermost_heavy_atom_ang": 0.0, "binding_energy_eV": {"r²SCAN": 536.75, "HSE06": 536.73, "PBEsol": 536.71}, "shifts": [{"from": "the substrate's own line", "eV": {"r²SCAN": 2.2, "HSE06": 2.19, "PBEsol": 2.07}, "initial-state_part_in_r²SCAN_eV": 0.63, "final-state_part_in_r²SCAN_eV": 1.57}], "in_r²SCAN": {"bader_charge_without_and_with_the_hole_e": [-1.38, -0.87], "correction_for_the_hole's_images_already_included_eV": 2.81}}, {"line": "Zn 2p3/2", "atom": "Zn5", "which_is": "surface Zn bonded to 4 O", "atoms_like_it_with_itself": 1, "bond_lengths_ang": {"O": [1.89, 1.95, 1.99, 2.04]}, "height_over_the_clean_face's_outermost_heavy_atom_ang": -2.6, "binding_energy_eV": {"r²SCAN": 1025.95, "HSE06": 1026.08, "PBEsol": 1025.87}, "shifts": [{"from": "the substrate's own line", "eV": {"r²SCAN": 0.11, "HSE06": 0.11, "PBEsol": 0.12}, "initial-state_part_in_r²SCAN_eV": -0.07, "final-state_part_in_r²SCAN_eV": 0.18}], "in_r²SCAN": {"bader_charge_without_and_with_the_hole_e": [1.3, 1.9], "correction_for_the_hole's_images_already_included_eV": 2.55}}, {"line": "O 1s", "atom": "O6", "which_is": "surface O bonded to Ga and In, and to Al of the species", "atoms_like_it_with_itself": 1, "bond_lengths_ang": {"Ga": [1.82], "In": [2.11], "species Al": [1.87]}, "height_over_the_clean_face's_outermost_heavy_atom_ang": -1.2, "binding_energy_eV": {"r²SCAN": 535.27, "HSE06": 535.27, "PBEsol": 535.35}, "shifts": [{"from": "the substrate's own line", "eV": {"r²SCAN": 0.72, "HSE06": 0.74, "PBEsol": 0.71}, "initial-state_part_in_r²SCAN_eV": 0.13, "final-state_part_in_r²SCAN_eV": 0.59}], "in_r²SCAN": {"bader_charge_without_and_with_the_hole_e": [-1.38, -0.83], "correction_for_the_hole's_images_already_included_eV": 2.65}}, {"line": "O 1s", "atom": "O7", "which_is": "surface O bonded to Ga, and to Al of the species", "atoms_like_it_with_itself": 1, "bond_lengths_ang": {"Ga": [1.84], "species Al": [1.78]}, "hydrogen_bonds": ["accepted from O, 2.14 Å from the H"], "height_over_the_clean_face's_outermost_heavy_atom_ang": -1.2, "binding_energy_eV": {"r²SCAN": 534.41, "HSE06": 534.35, "PBEsol": 534.51}, "shifts": [{"from": "the substrate's own line", "eV": {"r²SCAN": -0.14, "HSE06": -0.19, "PBEsol": -0.14}, "initial-state_part_in_r²SCAN_eV": -0.72, "final-state_part_in_r²SCAN_eV": 0.58}], "in_r²SCAN": {"bader_charge_without_and_with_the_hole_e": [-1.46, -0.85], "correction_for_the_hole's_images_already_included_eV": 2.69}}], "agreement_of_the_functionals": {"shifts_whose_sign_they_agree_on": 7, "shifts_whose_sign_they_disagree_on": 0, "their_mean_span": "0.06 eV, or 6% of the shifts' mean size"}, "clean_face's_top_atoms'_binding_energies_in_r²SCAN_eV": ["O bonded to H, Ga and In, 2.7 Å deep: 535.99", "O bonded to H, Ga and In, 0.3 Å deep: 537.20", "Zn bonded to 4 O, 1.8 Å deep: 1026.25", "O bonded to H and Ga, 0.0 Å deep: 536.09", "O bonded to H and Ga, 0.4 Å deep: 536.46", "O bonded to H and 2 Zn, 1.8 Å deep: 536.45", "O bonded to H, In and Zn, 0.5 Å deep: 535.83"], "structure": {"about": "In Å, with z along the outward normal. The atoms with lines are numbered, and the rest of the species and the slab's nearest atoms follow.", "cell_ang": [[10.829, 0.0, 0.0], [0.318, 10.751, 0.0], [0.0, 0.0, 24.0]], "atoms": ["Al1 0.00 0.00 0.00", "C2 1.17 0.40 1.54", "C3 2.64 0.05 1.29", "O4 -1.81 -0.06 0.36", "Zn5 -2.95 -1.71 -2.17", "O6 -0.43 1.62 -0.82", "O7 0.57 -1.48 -0.79", "H 3.04 0.60 0.43", "H 3.29 0.28 2.14", "H 2.76 -1.02 1.07", "H 0.82 -0.15 2.42", "H 1.09 1.46 1.80", "H -2.34 -0.73 0.79", "Ga 0.38 2.15 -2.36", "Ga 2.04 -2.36 -1.45", "O -3.00 0.16 -2.33", "O -1.81 -3.08 -1.36", "O -4.84 -2.31 -2.27", "O -1.73 -1.66 -3.81", "In -2.54 1.60 -0.97", "H -1.20 -2.69 -0.72", "H 5.01 -1.44 1.04", "O 0.09 0.61 -3.38", "Zn 4.83 -0.68 -1.35", "Zn -0.60 -3.17 -2.94", "H -2.89 -4.55 -1.80", "O 1.30 -3.39 -2.84", "O 5.54 -1.56 0.25", "O 3.16 -1.09 -2.21", "O 2.23 1.87 -2.16", "O 5.23 1.14 -1.63", "Ga -5.32 -2.48 -4.03", "Ga -1.46 0.14 -4.30", "O -0.13 3.55 -3.42", "Zn -2.29 -2.85 -5.15", "Ga 3.98 2.40 -2.12"]}, "run_times": ["the ground state of a slab in VASP, in PBEsol and then r²SCAN and then HSE06, with its answer to a field (111 atoms): 1,573 s on 16 vCPUs (Intel Xeon).", "a core hole of a slab in VASP, in PBEsol and then r²SCAN and then HSE06, 7 runs (111 atoms): 958 to 1,361 s each on 16 vCPUs (AMD EPYC, Intel Xeon)."]}